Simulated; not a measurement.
{"material": "amorphous Al₇₆Ta₂₄ oxide", "nominal_atomic_percent": {"Al": 27.74, "O": 63.5, "Ta": 8.76}, "how_its_cells_were_made": "The learned potential PET-MAD-S 1.6 cooled 6 melts of about 99 atoms (starting temperature 3700 to 4200 K) at 82 to 93 K/ps, with its pressure corrected to DFT's, to 45% of their starting temperature, and then to 300 K in a few ps. VASP, in r²SCAN+rVV10 without spin, then relaxed each glass's atoms and volume at 0 K. Springs kept the hot anions from pairing. So fast a quench leaves more disorder than a real glass has, and the composition may really crystallise or unmix.", "cell": "Number 3 of 6. One cell's values scatter about the glass's.", "atoms_in_the_cell": {"Al": 27, "O": 63, "Ta": 9}, "structure": {"method": "A learned potential's quench, last relaxed in r²SCAN+rVV10 by our DFT code.", "cubic_cell_side_angstrom": 10.238, "positions_angstrom": {"Al": [[2.4, 10.11, 2.1], [3.34, 9.49, 5.01], [5.79, 1.89, 7.25], [7.49, 3.36, 2.58], [5.09, 2.15, 4.42], [5.98, 3.6, 9.81], [1.61, 6.77, 5.36], [8.63, 6.02, 6.17], [8.91, 8.38, 0.67], [0.64, 9.85, 5.79], [8.93, 2.63, 5.86], [0.43, 7.1, 8.11], [3.24, 2.07, 9.04], [9.45, 7.51, 3.69], [2.76, 2.19, 6.13], [10.17, 1.85, 8.96], [5.18, 1.66, 1.43], [2.94, 4.97, 7.79], [4.53, 6.67, 5.79], [3.67, 7.28, 3.12], [6.67, 6.27, 3.67], [0.45, 4.3, 7.24], [6.0, 4.56, 6.64], [1.07, 9.71, 9.5], [5.82, 9.53, 9.66], [9.67, 4.68, 3.92], [1.19, 7.38, 1.08]], "O": [[9.94, 1.28, 5.13], [2.2, 0.58, 5.69], [1.69, 1.18, 8.99], [8.78, 1.95, 2.11], [8.39, 6.09, 4.33], [9.99, 7.71, 2.02], [7.89, 6.98, 0.79], [9.95, 2.69, 7.43], [4.03, 9.72, 9.49], [2.05, 3.66, 6.77], [1.09, 0.91, 2.76], [5.76, 2.98, 5.76], [0.85, 3.57, 3.72], [6.07, 0.31, 8.15], [9.87, 9.16, 4.32], [2.76, 6.72, 1.69], [0.89, 5.63, 0.64], [5.84, 5.76, 5.08], [0.5, 6.3, 4.11], [7.38, 5.45, 7.13], [8.34, 3.3, 4.23], [6.18, 0.25, 0.89], [10.23, 7.95, 9.74], [9.12, 4.58, 2.09], [3.18, 6.41, 4.63], [9.91, 10.03, 7.36], [9.68, 7.32, 6.67], [4.92, 0.41, 4.91], [6.93, 2.65, 0.79], [1.75, 3.18, 1.04], [1.87, 9.1, 0.77], [7.33, 4.89, 10.03], [1.64, 6.04, 7.04], [9.66, 4.53, 5.84], [4.82, 8.25, 4.79], [1.79, 8.53, 8.31], [10.05, 5.39, 8.59], [6.07, 3.38, 8.12], [4.86, 4.93, 0.23], [3.95, 1.84, 7.41], [4.42, 5.32, 7.01], [7.53, 0.48, 4.03], [3.38, 2.59, 4.5], [8.63, 9.76, 1.81], [3.44, 4.25, 2.39], [5.32, 6.99, 2.45], [9.96, 0.45, 10.16], [4.61, 2.31, 10.13], [5.44, 7.7, 9.88], [2.97, 6.27, 9.3], [9.71, 3.18, 10.07], [2.79, 3.84, 9.15], [5.88, 2.39, 2.91], [7.31, 8.94, 6.37], [7.76, 9.31, 9.56], [4.3, 7.91, 7.14], [1.86, 8.49, 5.6], [3.03, 8.99, 3.26], [3.55, 1.2, 2.07], [8.24, 1.51, 8.96], [6.68, 5.0, 2.41], [7.64, 1.48, 6.56], [7.33, 8.05, 3.65]], "Ta": [[9.39, 0.65, 3.42], [2.22, 2.78, 2.83], [6.5, 9.32, 4.74], [9.28, 4.87, 0.21], [8.03, 10.2, 7.7], [6.16, 6.25, 0.83], [3.59, 8.03, 8.8], [8.06, 0.97, 0.57], [2.75, 4.83, 0.69]]}}, "density": {"method": "The volume that VASP's r²SCAN+rVV10 gave after the learned potential's quench.", "known_error": "It was 4% from the measured density (root mean square) in 45 oxide glasses and dense films.", "g_per_cm3": 5.21}, "thermal_conductivity": {"method": "Calculated by the harmonic theory of Allen and Feldman, in r²SCAN+rVV10 without spin, by our plane-wave PAW DFT code. That relaxed the cell's atoms again at its volume, to 0.003 eV/Å, and found its force constants by perturbation theory, at 500 eV and Γ. They were interpolated to 4×4×4 wavevectors, with the long-ranged forces of the Born charges. A mode's diffusivity sums its couplings to the others by the heat flux, and we gave that sum's delta function a Gaussian's standard deviation of 1.5 meV, which is four spacings of the lower half of the modes. The modes have Bose–Einstein statistics, and the structure is frozen at every temperature. Anharmonicity, the long free paths of sound waves, any electrons' heat and a film's interfaces are left out.", "known_error": "It usually reads low, and it failed its check on films. For about 55 bulk oxide glasses at room temperature, it gave a median 0.8 of the measured value, and 0.65 to 1.1 for eight in ten. About a quarter of those were measured as diffusivities, which we multiplied by our own heat capacities. For 19 oxide and nitride films the median was 0.8 too, but that range was 0.5 to 1.6, and it predicted the changes between one laboratory's films no better than assuming none. In–Zn and In–Ga–Zn oxides read 0.45 to 0.75, and no oxide of Hf or Zr could be checked. Other temperatures are nearly unchecked, and the cold values can be much lower still, as Si₃N₄'s was at 100 K.", "at_300_k_w_per_m_k": 1.12, "along_x_y_and_z_at_300_k_w_per_m_k": [1.13, 1.08, 1.13], "by_temperature_w_per_m_k": {"100 K": 0.422, "150 K": 0.666, "200 K": 0.86, "250 K": 1.01, "300 K": 1.12, "400 K": 1.26, "500 K": 1.34, "600 K": 1.39}}, "dielectric_response": {"method": "Perturbation theory in r²SCAN+rVV10 by our DFT code, on a shifted 2×2×2 mesh, with the ions' part from the harmonic modes at Γ. One soft mode can dominate that part in a cell.", "known_error": "These weren't themselves checked against measurements. In 356 oxide cells both constants were a median 2% above those of a method in VASP, whose static constant erred by about 25% against measured oxides. That one was 1.6 to 1.8 times too high for five of nine films with much La or Zr, and only 0.4 to 0.6 of the four highest measured constants, those of Nb₂O₅, SrTa₂O₆, LaLuO₃ and a bismuth borate.", "electronic_dielectric_constant": 3.48, "static_dielectric_constant": 12.8, "mean_born_charges_e": {"Al": 2.99, "O": -2.06, "Ta": 5.46}}, "run_times": ["r²SCAN+rVV10 relaxation, perturbation theory with a field and Allen–Feldman sums in our DFT code (99 atoms): 381 s on 16 vCPUs (AMD EPYC)."]}